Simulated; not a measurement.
{"formula": "LuGaO3", "space_group": "Pnma", "property": "refractive index and optical absorption", "method": {"name": "r²SCAN by independent particles, moved to HSE06's gap, without excitons, local fields, phonons or spin–orbit coupling", "program": "dft", "known_error": "In our tests on 54 crystals with direct gaps over 1.2 eV, it missed the refractive index measured below the gap by 3% on average, while Abbe numbers were about a quarter too high, and absorption near the edge was often only half the measured."}, "notes": ["r²SCAN puts lutetium's filled 4f level too high, so it may form the valence top here or mix into it, where a real crystal's doesn't.", "The remaining notes are on the crystal's structure and ground state.", "Another structure of this formula, one from the Materials Project in space group P6_3cm, lies 22 meV per atom below the crystal.", "The gap in r²SCAN is typically 20 to 30% too narrow, by our tests."], "structure": {"cell": {"a": 5.498, "b": 7.494, "c": 5.176}, "sites": [["Lu", "4c", 0.0712, 0.25, 0.4793], ["Ga", "4a", 0, 0, 0], ["O", "4c", 0.4581, 0.25, 0.6173], ["O", "8d", 0.1938, 0.5594, 0.6911]], "relaxed_in": "r²SCAN", "starting_structure": "a calculated one from the Open Quantum Materials Database"}, "values": {"refractive_index_at_long_wavelengths": 1.99, "electronic_permittivity": 3.97, "refractive_index_at_589_nm": 2.02, "refractive_index_at_589_nm_by_polarisation": {"along a": 2.03, "along b": 2.0, "along c": 2.03}, "birefringence_at_long_wavelengths": 0.032, "birefringence_at_589_nm": 0.034, "abbe_number": 53, "onset_of_direct_absorption_at_1_per_μm_eV": 5.78, "onset_above_band_gap_eV": 0.04, "onset_of_direct_absorption_at_10_per_μm_eV": 6.39, "direct_absorption_at_589_nm_per_μm": 0, "efficiency_of_an_ideal_solar_cell_0.5_μm_thick_by_direct_absorption_percent": 0.0}, "ground_state": {"method": "r²SCAN", "program": "dft", "energy_above_hull_meV_per_atom": 35, "magnetic_order": "none"}, "notes_on_the_results": {"notes": ["Every transition is moved up by 1.03 eV, which makes the least direct gap 5.74 eV, as in HSE06. That is also its band gap.", "The transition across r²SCAN's least direct gap, at Γ, is allowed: its Kane energy 2|p|²/m is 3.17 eV, as a mean over polarisations (0.00 along a, 9.5 along b and 0.00 along c). Another strong transition lies only 0.08 eV higher, and isn't counted.", "Some polarisation reaches 1 per μm at 5.74 eV, and at 5.83 eV all of them do, a spread of 0.09 eV. By axis, it is first reached at 5.81 eV along a, 5.74 eV along b and 5.83 eV along c.", "Up to 13 eV, the mean ε₂, smoothed, has peaks of 7.2 at 9.2 eV and 6.2 at 10.9 eV.", "The onsets share the error of HSE06's gap. In our tests on crystals other than halides to which it gave 4 to 6 eV, HSE06 missed 14 measured band gaps by 0.4 eV on average, nearly always too narrow, and 28 edges of absorption by as much, either way."]}, "run_times": {"this_property": ["HSE06 single point with band energies (20 atoms, 24 k-points, bands at 4 k-points): 28 s on 16 vCPUs (AMD EPYC).", "r²SCAN single point with independent-particle optics, 2 runs (20 atoms, 90 k-points): 32 s (1 k-point for the optics, 54 empty bands) and 12 min (71 empty bands) on 4 vCPUs (AMD EPYC).", "Together these used 58 vCPU-minutes."]}}